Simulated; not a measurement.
{"formula": "CaAlO(BO3)", "space_group": "Ccc2", "property": "Seebeck coefficient against doping and temperature", "of": {"carriers": "holes"}, "method": {"name": "Boltzmann equation at a constant relaxation time, on HSE06's bands with spin–orbit coupling, as our own script fitted them to its levels and r²SCAN's", "program": "The DFT code and BoltzTraP2 26.3.1"}, "notes": ["BoltzTraP2 interpolated the bands from 84 k-points that symmetry leaves distinct, and misses further points near the edges by about 1 meV.", "Each mass is that of one parabolic band with as many holes and the same conductivity or Seebeck coefficient.", "The values without an axis are for grains of all orientations side by side.", "While one sign of carrier conducts, the coefficient depends on how the relaxation time changes with energy, and not on its length. The second set of values has scattering in proportion to the density of states, which in doped crystals missed measurements by more, nearly always falling short, and sometimes had the wrong sign.", "Doping only moves the Fermi level in the static crystal's bands, which is crude at 10²¹ per cm³. Phonon drag and polarons are left out, and whether the crystal can be so doped or so heated isn't calculated.", "The remaining notes are on the crystal's structure and ground state.", "The gap in r²SCAN is typically 20 to 30% too narrow, by our tests."], "caution": "Some of these results are doubtful; see the notes after them.", "values": {"net_doping_per_cm3": [1e+18, 1e+19, 1e+20, 1e+21], "seebeck_coefficient_microvolt_per_K": {"300 K": [748, 550, 352, 157], "600 K": [831, 632, 434, 240], "900 K": [877, 679, 481, 284]}, "seebeck_coefficient_with_scattering_by_density_of_states_microvolt_per_K": {"300 K": [721, 522, 325, 131], "600 K": [803, 605, 407, 213], "900 K": [855, 657, 459, 264]}, "seebeck_coefficient_by_axis_microvolt_per_K": {"a": {"300 K": [802, 603, 407, 224], "600 K": [872, 673, 475, 277], "900 K": [906, 708, 509, 311]}, "b": {"300 K": [821, 623, 428, 250], "600 K": [912, 713, 515, 317], "900 K": [919, 721, 522, 322]}, "c": {"300 K": [733, 535, 336, 134], "600 K": [803, 605, 407, 211], "900 K": [854, 655, 457, 261]}}, "conductivity_over_relaxation_time_1e18_per_ohm_m_s": {"300 K": [0.0019, 0.019, 0.19, 1.6], "600 K": [0.0012, 0.012, 0.12, 1.1], "900 K": [0.00091, 0.0091, 0.091, 0.87]}, "conductivity_over_relaxation_time_by_axis_1e18_per_ohm_m_s": {"a": {"300 K": [0.00079, 0.0079, 0.078, 0.75], "600 K": [0.00073, 0.0073, 0.073, 0.73], "900 K": [0.00068, 0.0068, 0.068, 0.67]}, "b": {"300 K": [0.00034, 0.0034, 0.034, 0.33], "600 K": [0.00042, 0.0042, 0.042, 0.44], "900 K": [0.00044, 0.0044, 0.044, 0.45]}, "c": {"300 K": [0.0046, 0.046, 0.45, 3.6], "600 K": [0.0023, 0.023, 0.23, 2.0], "900 K": [0.0016, 0.016, 0.16, 1.5]}}, "fermi_level_below_the_valence_band_top_eV": {"300 K": [-0.18, -0.12, -0.06, 0.01], "600 K": [-0.41, -0.29, -0.17, -0.05], "900 K": [-0.66, -0.48, -0.3, -0.11]}, "conductivity_mass_in_electron_masses": {"300 K": [15, 15, 15, 18], "600 K": [24, 24, 24, 26], "900 K": [31, 31, 31, 32]}, "seebeck_mass_in_electron_masses": {"300 K": [7.2, 7.2, 7.1, 6.5], "600 K": [6.8, 6.8, 6.8, 6.8], "900 K": [6.5, 6.5, 6.5, 6.5]}, "highest_power_factor_over_relaxation_time_1e10_W_per_m_K2_s": {"300 K": 4.0, "600 K": 6.2, "900 K": 7.1}, "doping_at_that_power_factor_per_cm3": {"300 K": 7e+20, "600 K": 1e+21, "900 K": 1e+21}, "seebeck_coefficient_at_that_power_factor_microvolt_per_K": {"300 K": 191, "600 K": 240, "900 K": 284}, "gap_of_these_bands_eV": 6.58}, "structure": {"cell": {"a": 8.259, "b": 15.232, "c": 5.751}, "sites": [["Ca", "8d", 0.1426, 0.093, 0], ["Al", "8d", 0.0136, 0.294, 0.2713], ["B", "8d", 0.2368, 0.39, 0.5342], ["O", "8d", 0.0316, 0.2332, 0.018], ["O", "8d", 0.131, 0.0579, 0.5632], ["O", "8d", 0.1511, 0.3671, 0.7316], ["O", "8d", 0.1881, 0.3611, 0.3169]], "relaxed_in": "r²SCAN", "starting_structure": "a measured one from the Crystallography Open Database"}, "ground_state": {"method": "r²SCAN", "program": "dft", "energy_above_hull_meV_per_atom": 10, "magnetic_order": "none"}, "notes_on_the_results": {"notes": ["The holes are so heavy that they may hop rather than move in bands, which the calculation assumes.", "The bands are r²SCAN's, corrected by a fit to HSE06's own levels at 36 k-points. Near the edges the fit misses a point that is left out of it by about 3 meV, on average.", "The bands have a gap of 6.58 eV, against a gap of 5.45 eV in r²SCAN with spin–orbit coupling.", "Within 0.3 eV of their top, the valence bands have maxima at Γ (one valley), at a point near k = (0.55, 0.02, 0.5) (2 valleys, 0.06 eV lower), at a point near k = (0, 0.57, 0.19) (2 valleys, with one spin, 0.10 eV lower), at the zone-boundary point k = (0, 1, 0.5) (one valley, shared by 2 bands, 0.14 eV lower) and further off at other points. Here k is in the reciprocal axes of the conventional cell. Valleys with a barrier of under 15 meV between them count as one. Where the coupling parts the spins, a valley that is named for a point may lie beside it.", "The highest power factor is sought among the dopings of 10¹⁷ to 10²¹ per cm³ that give the coefficient the carriers' own sign, and leave the Fermi level within 0.5 eV of the gap. At 600 and 900 K it is still rising at one of those limits."], "on_the_method": {"known_error": "In our only tests with gaps over 1 eV in r²SCAN, on three oxides and TiCoSb, whose gaps reach 2.2 eV, it fell short of all 14 measured coefficients, typically by a third."}}, "run_times": {"this_property": ["r²SCAN+SOC single point with band energies, 5 runs (28 atoms, 24 k-points): from 23 s (bands at 3 k-points) to 2.2 min (bands at 57 k-points) on 16 vCPUs (AMD EPYC), summing to 4.9 min.", "Gaussian-process model of a hybrid's correction to the bands, 3 runs: 1 s each on 4 vCPUs (AMD EPYC), summing to 3 s.", "HSE06+SOC single point with band energies, 3 runs (28 atoms, 12 k-points, light settings): from 2.8 min (bands at 9 k-points) to 3.9 min (bands at 12 k-points) on 32 vCPUs (AMD EPYC), summing to 9.6 min.", "BoltzTraP2, band interpolation and Boltzmann transport (28 atoms, 42 bands, 84 irreducible k-points): 5 s on 4 vCPUs (AMD EPYC).", "BoltzTraP2, band interpolation and search for valleys (28 atoms, 42 bands, 84 irreducible k-points): 2 s on 4 vCPUs (AMD EPYC).", "Together these used 6.4 vCPU-hours."]}}